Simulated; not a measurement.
{"material": "amorphous C₆₄H₂₆B₁₀ at 2.076 g/cm³", "nominal_atomic_percent": {"B": 10.0, "C": 64.0, "H": 26.0}, "how_its_cells_were_made": "Learned potentials (NEPs) cooled 6 melts of about 122 atoms (starting temperature 4000 K) at 8.8 to 140 K/ps, at the stated density. Of several coolings of each, the amorphous one of lowest energy was annealed by the learned potential PET-MAD. The amorphous ones were 6 from NEP89. VASP, in r²SCAN+rVV10 without spin, then relaxed each glass's atoms at 0 K. Springs hindered gas molecules from forming while it was hot. The density is an input. So fast a quench leaves far more dangling bonds than a real film has, and the composition may really crystallise or unmix.", "cell": "Number 4 of 6. One cell's values scatter about the glass's.", "atoms_in_the_cell": {"B": 12, "C": 78, "H": 32}, "structure": {"method": "A learned potential's quench, last relaxed in r²SCAN+rVV10 by our DFT code.", "cubic_cell_side_angstrom": 9.579, "positions_angstrom": {"B": [[6.97, 5.27, 8.19], [0.0, 7.22, 4.85], [2.82, 6.81, 6.28], [8.22, 2.29, 2.79], [6.78, 8.86, 5.66], [8.76, 0.22, 3.9], [7.11, 4.32, 4.71], [1.96, 5.7, 1.5], [1.21, 2.32, 9.0], [7.99, 6.28, 2.95], [4.34, 4.36, 5.37], [1.95, 1.2, 3.14]], "C": [[4.33, 7.93, 0.79], [5.21, 5.46, 6.1], [2.15, 5.61, 5.59], [0.93, 5.82, 4.74], [0.15, 0.61, 1.59], [1.63, 8.61, 7.92], [6.01, 8.19, 2.54], [8.03, 4.39, 7.64], [6.27, 3.0, 4.71], [8.16, 1.62, 4.21], [2.49, 8.17, 5.51], [1.5, 4.84, 0.21], [2.8, 8.03, 8.48], [4.06, 0.04, 2.55], [0.45, 0.22, 2.97], [8.86, 8.73, 8.3], [9.55, 4.74, 0.12], [8.65, 1.55, 1.53], [4.78, 8.54, 2.02], [6.43, 6.67, 0.65], [4.15, 4.51, 1.18], [0.95, 0.0, 0.5], [8.15, 7.21, 4.24], [6.81, 0.85, 6.08], [7.37, 5.99, 9.47], [5.69, 2.05, 0.96], [4.56, 1.85, 7.18], [4.12, 2.18, 3.91], [4.69, 0.97, 3.4], [2.83, 4.42, 5.3], [9.26, 4.42, 1.66], [1.42, 8.36, 6.57], [6.42, 5.67, 5.23], [2.74, 2.35, 3.85], [0.56, 2.44, 5.63], [6.87, 7.16, 1.97], [2.08, 3.41, 0.19], [5.45, 5.43, 7.64], [6.56, 9.06, 3.47], [0.76, 3.42, 4.5], [8.13, 1.38, 6.51], [0.16, 8.01, 6.16], [3.45, 3.29, 0.64], [6.88, 1.38, 8.43], [2.27, 9.28, 0.91], [3.32, 5.35, 2.12], [8.3, 3.76, 2.58], [8.25, 1.62, 7.84], [7.76, 8.69, 4.23], [9.13, 5.97, 1.87], [5.16, 7.04, 0.09], [8.87, 1.82, 5.46], [4.25, 2.17, 0.52], [6.8, 2.4, 9.55], [5.98, 0.71, 3.75], [2.68, 0.18, 2.21], [0.57, 9.03, 8.78], [7.35, 6.75, 5.43], [4.93, 3.21, 4.51], [0.1, 4.74, 4.37], [3.13, 8.4, 0.22], [2.21, 3.48, 4.47], [7.41, 7.61, 6.59], [1.85, 8.05, 4.17], [8.69, 8.1, 7.06], [6.72, 1.57, 4.67], [0.89, 6.64, 2.21], [3.45, 7.07, 7.74], [8.3, 4.69, 3.73], [4.7, 0.41, 7.55], [1.19, 6.9, 3.68], [4.81, 6.7, 8.24], [8.82, 6.06, 0.34], [9.15, 2.34, 8.79], [5.91, 1.21, 7.25], [1.72, 9.21, 3.31], [8.25, 2.19, 0.37], [9.21, 4.0, 8.41]], "H": [[4.89, 4.58, 8.04], [4.58, 0.1, 8.57], [6.04, 5.83, 4.19], [3.8, 1.3, 0.08], [0.4, 2.87, 3.61], [4.62, 6.39, 5.91], [1.36, 1.7, 5.58], [3.21, 8.98, 5.51], [4.29, 2.57, 7.94], [0.67, 2.91, 6.6], [6.76, 7.35, 7.4], [5.86, 2.63, 1.87], [0.52, 4.11, 7.76], [0.64, 3.99, 2.05], [5.63, 8.53, 5.45], [1.82, 1.72, 8.16], [5.31, 7.55, 7.72], [7.94, 3.87, 6.69], [9.29, 6.9, 9.4], [5.88, 1.01, 1.21], [6.83, 0.43, 8.97], [3.03, 4.72, 2.98], [0.91, 7.61, 1.71], [5.1, 4.25, 1.62], [6.68, 3.41, 9.12], [4.4, 9.27, 6.81], [4.39, 5.11, 0.31], [3.86, 6.18, 2.57], [4.11, 2.02, 6.22], [1.9, 5.36, 8.89], [7.77, 7.77, 1.72], [8.03, 8.79, 8.98]]}}, "density": {"method": "It's an input.", "g_per_cm3": 2.08}, "pressure": {"method": "The static pressure at that density, in r²SCAN+rVV10 by our DFT code.", "known_error": "It was within 1.5 GPa of VASP's in 19 films. It depends on the quench, and isn't a prediction of a deposited film's stress.", "gpa": 6.3}, "thermal_conductivity": {"method": "Calculated by the harmonic theory of Allen and Feldman, in r²SCAN+rVV10 without spin, by our plane-wave PAW DFT code. That relaxed the cell's atoms again at its volume, to 0.003 eV/Å, and found its force constants by perturbation theory, at 500 eV and the k-point (¼, ¼, ¼). They were interpolated to 4×4×4 wavevectors. The long-ranged forces of the Born charges are left out in this cell, where the filled and empty levels at that k-point, which may be a defect's, lie within 0.5 eV, and the levels there are smeared by 0.05 eV. A mode's diffusivity sums its couplings to the others by the heat flux, and we gave that sum's delta function a Gaussian's standard deviation of 2.6 meV, which is four spacings of the lower half of the modes. The modes have Bose–Einstein statistics, and the structure is frozen at every temperature. Anharmonicity, the long free paths of sound waves, any electrons' heat and a film's interfaces are left out.", "known_error": "It failed its check, and can read far too low. For 17 films of silicon nitride, silicon and carbon at room temperature, it gave a median 0.7 of the measured value, and 0.4 to 1.0 for eight in ten. It told them apart no better than one constant does. Hydrogenated silicon came out at a third of the measured value, and a bulk diamond-like carbon at under a tenth. Three carbon films read 0.8 to 1.5 at room temperature, and 0.4 to 0.9 at 100 K.", "cautions": ["Some of these results are doubtful; see the notes after them."], "at_300_k_w_per_m_k": 1.44, "along_x_y_and_z_at_300_k_w_per_m_k": [1.62, 1.26, 1.45], "by_temperature_w_per_m_k": {"100 K": 0.394, "150 K": 0.691, "200 K": 0.976, "250 K": 1.23, "300 K": 1.44, "400 K": 1.77, "500 K": 1.99, "600 K": 2.14}, "notes_on_the_results": {"cautions": ["In this cell, halving or doubling the Gaussian changes the value at 100 K by 12%."]}}, "run_times": ["r²SCAN+rVV10 relaxation, perturbation theory and Allen–Feldman sums in our DFT code (122 atoms): 455 s on 16 vCPUs (AMD EPYC)."]}